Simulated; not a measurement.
{"formula": "TiTa2Cr", "space_group": "P4/mmm", "property": "orbital make-up of the electronic states", "method": {"name": "r²SCAN, with Löwdin's projections of the states", "program": "our DFT code", "known_error": "In our tests on 61 crystals, our DFT code and VASP agreed within 0.05 eV on a centre and 1 point on a share nine times in ten, but another choice of orbitals often changes a share by 10 to 60% of itself, and typically moves a centre by 0.1 eV, or by 0.3 for an early metal's d and 0.7 for a metal's p."}, "notes": ["Our DFT code projects the states on free atoms' orbitals, made orthogonal by Löwdin's method, and our own script averages over energy, so counts and shares are approximate.", "A shell's centre is the mean energy of the middle 80% of its filled states, over all its element's atoms, and its marks are the means around their 10% and 90% points. Its count includes its share of the bonds, so a formally empty shell has one too.", "Energies are from the Fermi level, and states are counted down to −17 eV. A shell may have gaps between its marks, so its centre is a mean and needn't be a level. Weight in a distant band can pull a mark far out, and the centre too.", "Densities of states are of both spins, and are converged to about 5%, except beside narrow peaks and in dips. Those at the Fermi level are averaged over about 0.1 eV, so beside a steep edge they take in its tail.", "The rest of the states lies in shells that aren't named, such as most elements' outer s, or in no orbital, as between the atoms. Most metals' empty p shells aren't projected on, so their neighbours' counts and shares take in part of that weight.", "These states are calculated without spin–orbit coupling, which would split Ta 5d.", "The remaining notes are on the crystal's structure and ground state.", "r²SCAN puts the magnetic metals Cr, Fe and Co too low in energy beside many of their compounds, so one that has been made can seem unstable, most of all where that element is among its competing phases.", "r²SCAN can give a metal moments that are too large, or that the real one lacks, and can choose the wrong order."], "caution": "The crystal's structure or ground state is in some doubt; see the notes after the results.", "structure": {"cell": {"a": 3.115, "c": 6.653}, "sites": [["Ti", "1a", 0, 0, 0], ["Ta", "2h", 0.5, 0.5, 0.2741], ["Cr", "1b", 0, 0, 0.5]], "relaxed_in": "r²SCAN", "starting_structure": "a calculated one from the Alexandria database"}, "values": {"filled_shells": {"Ti 3d": {"electrons_per_atom": 2.9, "centre_eV": -1.25, "lower_mark_eV": -3.2, "upper_mark_eV": -0.2}, "Ta 5d": {"electrons_per_atom": 4.0, "centre_eV": -1.93, "lower_mark_eV": -3.7, "upper_mark_eV": -0.4}, "Cr 3d": {"electrons_per_atom": 5.2, "centre_eV": -1.57, "lower_mark_eV": -3.4, "upper_mark_eV": -0.4}}, "states_at_the_fermi_level_per_eV_per_atom": 1.28, "mean_states_per_eV_per_atom_in_ranges_from_the_fermi_level": {"−1.5 to 0 eV": 1.44, "−0.3 to 0 eV": 1.36, "0 to 0.3 eV": 1.19, "0 to 1.5 eV": 0.71}, "shares_at_the_fermi_level_percent": {"Ta 5d": 33, "Ti 3d": 29, "Cr 3d": 22, "the rest": 16}, "states_at_the_fermi_level_per_eV_per_atom_of_its_element": {"Ti 3d": 1.48, "Ta 5d": 0.84, "Cr 3d": 1.13}}, "ground_state": {"method": "r²SCAN", "program": "our DFT code", "energy_above_hull_meV_per_atom": 107, "magnetic_order": "antiferromagnetic", "kind_of_order_is_decided_in_this_method": false}, "notes_on_the_results": {"notes": ["Within 1.5 eV of the Fermi level the density of states, per eV and atom and averaged over about 0.1 eV, is highest (1.74) at −0.75 eV. It stays above half of that from −2.28 to +0.38 eV, which reaches beyond those 1.5 eV. Within 1.5 eV of the Fermi level it is lowest (0.44) at +0.95 eV.", "The remaining notes are on the crystal's structure and ground state.", "The magnetic order is undecided, since the lowest states are too close to rank with confidence."]}, "run_times": {"this_property": ["Our DFT code, r²SCAN single point with density of states (8 atoms, 363 k-points, 2,205-point k-mesh for the density of states, spin-polarised): 30 s on 16 vCPUs (Intel Xeon)."]}}